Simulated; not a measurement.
{"formula": "Hf4TiRh3", "space_group": "Pmmm", "property": "orbital make-up of the electronic states", "method": {"name": "r²SCAN, with Löwdin's projections of the states", "program": "our DFT code", "known_error": "In our tests on 61 crystals, our DFT code and VASP agreed within 0.05 eV on a centre and 1 point on a share nine times in ten, but another choice of orbitals often changes a share by 10 to 60% of itself, and typically moves a centre by 0.1 eV, or by 0.3 for an early metal's d and 0.7 for a metal's p."}, "notes": ["Our DFT code projects the states on free atoms' orbitals, made orthogonal by Löwdin's method, and our own script averages over energy, so counts and shares are approximate.", "A shell's centre is the mean energy of the middle 80% of its filled states, over all its element's atoms, and its marks are the means around their 10% and 90% points. Its count includes its share of the bonds, so a formally empty shell has one too.", "Energies are from the Fermi level, and states are counted down to −12 eV, or −17 for Hf 5d and Ti 3d. A shell may have gaps between its marks, so its centre is a mean and needn't be a level. Weight in a distant band can pull a mark far out, and the centre too.", "Densities of states are of both spins, and are converged to about 5%, except beside narrow peaks and in dips. Those at the Fermi level are averaged over about 0.1 eV, so beside a steep edge they take in its tail.", "The rest of the states lies in shells that aren't named, such as most elements' outer s, or in no orbital, as between the atoms. Most metals' empty p shells aren't projected on, so their neighbours' counts and shares take in part of that weight.", "These states are calculated without spin–orbit coupling, which would split Hf 5d.", "The remaining notes are on the crystal's structure and ground state.", "r²SCAN can give a metal moments that are too large, or that the real one lacks, and can choose the wrong order."], "values": {"filled_shells": {"Hf 5d": {"electrons_per_atom": 2.9, "centre_eV": -2.78, "lower_mark_eV": -4.9, "upper_mark_eV": -0.6}, "Ti 3d": {"electrons_per_atom": 3.0, "centre_eV": -1.39, "lower_mark_eV": -3.4, "upper_mark_eV": -0.5}, "Rh 4d": {"electrons_per_atom": 8.3, "centre_eV": -3.44, "lower_mark_eV": -4.8, "upper_mark_eV": -2.0}}, "states_at_the_fermi_level_per_eV_per_atom": 0.66, "mean_states_per_eV_per_atom_in_ranges_from_the_fermi_level": {"−1.5 to 0 eV": 0.62, "−0.3 to 0 eV": 0.53, "0 to 0.3 eV": 0.88, "0 to 1.5 eV": 1.1}, "shares_at_the_fermi_level_percent": {"Hf 5d": 51, "Rh 4d": 24, "Ti 3d": 12, "the rest": 14}, "states_at_the_fermi_level_per_eV_per_atom_of_its_element": {"Hf 5d": 0.67, "Ti 3d": 0.61, "Rh 4d": 0.42}}, "structure": {"cell": {"a": 3.408, "b": 4.541, "c": 9.155}, "sites": [["Hf", "1a", 0, 0, 0], ["Hf", "1c", 0, 0, 0.5], ["Hf", "2r", 0, 0.5, 0.2585], ["Ti", "1f", 0.5, 0.5, 0], ["Rh", "1h", 0.5, 0.5, 0.5], ["Rh", "2s", 0.5, 0, 0.2562]], "relaxed_in": "r²SCAN", "starting_structure": "a calculated one from the Alexandria database"}, "ground_state": {"method": "r²SCAN", "program": "our DFT code", "energy_above_hull_meV_per_atom": 49, "magnetic_order": "antiferromagnetic"}, "notes_on_the_results": {"notes": ["Within 1.5 eV of the Fermi level the density of states, per eV and atom and averaged over about 0.1 eV, is highest (1.28) at +1.15 eV. Within 1.5 eV of the Fermi level it is lowest (0.40) at −0.35 eV."]}, "run_times": {"this_property": ["Our DFT code, r²SCAN single point with density of states (16 atoms, 288 k-points, 1,815-point k-mesh for the density of states, spin-polarised): 2.5 min on 16 vCPUs (AMD EPYC)."]}}